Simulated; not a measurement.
{"material": "Ti₂AlC on diamond(001)", "family": "contacts to diamond", "design": {"semiconductor": "diamond", "face": "(001)", "contact": "Ti2AlC", "termination": null}, "name": "Ti₂AlC on diamond(001)", "semiconductor": "diamond", "semiconductor_face": "(001)", "contact": "Ti2AlC", "contact_structure": "MAX phase", "contact_space_group": "P6_3/mmc", "spin": "none, so any magnetic order is left out", "terminating_element": null, "segregated_element": null, "method": "Periodic cells of alternating semiconductor and contact, each with two interfaces and its own orientation of the contact, which takes the strain. The learned potential PET-MAD chose each cell's endings and arrangement. Our DFT code then relaxed all but the semiconductor's middle in r²SCAN (PAW, 480 eV). A barrier joins r²SCAN's Fermi level to the bulk's HSE06 band edges through the electrostatic potential in that middle, with spin–orbit coupling in the valence edge. It and the interface energy are means of the cell's two interfaces. The interface energy is against the bulk semiconductor and the strained contact, whose strain energy is the learned potential's, at the chemical potentials given, which are in the middle of any range that is left free, and against the pure element for any added atoms. That with no reservoir has each cell at the potentials that favour it least, of those that the two crystals allow. A relaxation has settled once its forces are under 0.12 eV/Å and the next step promises under 0.03 eV, or once they are under 0.35 eV/Å and two steps have gained under 0.03 eV.", "check_against_measurements": {"summary": "This method failed its comparison with measurements on such contacts. Against published hole barriers of 38 contacts on bare or terminated diamond, it was 0.62 eV off (root mean square), and 0.31 eV too high on average. The difference between two contacts or terminations was 0.66 eV off, which ties with the 0.67 eV of predicting none. Compounds and interface energies are unchecked. That comparison came before terminated faces were made to keep their order, and a rerun of most of those cases was no better. The calculated gap is 5.30 eV, against a measured 5.47 (as quoted by Baumann and Nemanich, Journal of Applied Physics 83, 2072, 1998). So these values are this method's, and aren't known to be a real contact's.", "properties": {}}, "notes": ["with one cell, the barrier is that of the arrangement found, and another search could give a different one", "every interface is clean and at 0 K; the search lets the outer 3 to 4 Å of each crystal mix, which for a reactive metal can take up most or all of the contact, as that may be only 11 Å thick", "the search is short and can miss the lowest arrangement, and the barriers have no image lowering or band bending", "the k-mesh is shifted to leave out the zone's centre, so states at a band's very edge aren't sampled; a negative barrier means that the Fermi level lies in the band, and its size is rough", "VASP supplied the band edges' small steps from the k-mesh to the true extrema, and the spin–orbit shift"], "electron_barrier_eV": 3.88, "hole_barrier_eV": 1.42, "hse06_band_gap_eV": 5.3, "interface_energy_J_per_m2": 1.33, "interface_energy_with_no_reservoir_J_per_m2": 3.07, "values_are": "means over the cells", "cells_without_a_result": 0, "barrier_standard_error_eV": 0.14, "barrier_standard_error_is": "from the 0.14 eV by which such a contact's cells usually scatter", "chemical_potentials_against_the_elements_eV": {"C": 0.0, "Ti": -0.83, "Al": -1.66}, "cells": [{"contact_face": "(0001)", "contact_strains_percent": [-1.1, -4.8], "area_angstrom2": 38.0, "formula": "C135Al10Ti30", "electron_barrier_eV": 3.88, "hole_barrier_eV": 1.42, "interface_energy_J_per_m2": 1.33, "k_mesh": [6, 4, 1], "largest_force_eV_per_angstrom": 0.335, "relaxation_settled": true, "thickest_mixed_layer_angstrom": 0.0, "contact_atoms": 55, "contact_atoms_over_3.6_angstrom_from_the_semiconductors": 35, "structure_from_the_learned_potential": {"lattice_angstrom": [[-5.035, 0.0, 0.0], [-2.518, -7.553, 0.0], [-1.031, 2.767, 36.421]], "species": ["Ti", "Ti", "Ti", "Ti", "Ti", "C", "C", "C", "C", "C", "Ti", "Ti", "Ti", "Ti", "Ti", "C", "C", "C", "C", "C", "C", "C", "C", "C", "C", "C", "C", "C", "C", "C", "C", "C", "C", "C", "C", "C", "C", "C", "C", "C", "C", "C", "C", "C", "C", "C", "C", "C", "C", "C", "C", "C", "C", "C", "C", "C", "C", "C", "C", "C", "C", "C", "C", "C", "C", "C", "C", "C", "C", "C", "C", "C", "C", "C", "C", "C", "C", "C", "C", "C", "C", "C", "C", "C", "C", "C", "C", "C", "C", "C", "C", "C", "C", "C", "C", "C", "C", "C", "C", "C", "C", "C", "C", "C", "C", "C", "C", "C", "C", "C", "C", "C", "C", "C", "C", "C", "C", "C", "C", "C", "C", "C", "C", "C", "C", "C", "C", "C", "C", "C", "C", "C", "C", "C", "C", "Ti", "Ti", "Ti", "Ti", "Ti", "C", "C", "C", "C", "C", "Ti", "Ti", "Ti", "Ti", "Ti", "Al", "Al", "Al", "Al", "Al", "Ti", "Ti", "Ti", "Ti", "Ti", "C", "C", "C", "C", "C", "Ti", "Ti", "Ti", "Ti", "Ti", "Al", "Al", "Al", "Al", "Al"], "cartesian_positions_angstrom": [[-1.582, -2.03, -12.005], [-4.1, -0.496, -12.002], [-4.09, -6.542, -11.967], [-4.089, -3.538, -11.97], [-6.616, -5.04, -11.963], [-0.739, -0.507, -10.86], [-3.257, -2.018, -10.862], [-3.25, -5.039, -10.852], [-5.804, -6.557, -10.815], [-5.804, -3.522, -10.818], [-4.964, -2.026, -9.681], [-2.444, -0.502, -9.676], [-4.994, -5.037, -9.614], [-2.475, -6.555, -9.454], [-2.474, -3.514, -9.457], [-6.354, -5.039, -8.082], [-3.703, -5.032, -8.062], [-1.268, -2.069, -7.94], [-3.799, -0.444, -7.943], [-1.241, -0.417, -7.9], [-3.762, -2.088, -7.906], [-5.028, -5.034, -7.232], [-2.505, -5.033, -7.191], [-5.032, -2.43, -7.107], [-2.528, -0.092, -7.113], [-5.025, -0.087, -7.095], [-2.509, -2.422, -7.113], [-5.038, -3.755, -6.3], [-5.042, -6.324, -6.304], [-2.517, -6.318, -6.261], [-2.516, -3.74, -6.262], [-2.517, -1.258, -6.126], [-5.028, -1.262, -6.115], [-3.782, -3.765, -5.376], [-6.295, -6.308, -5.376], [-3.78, -6.302, -5.386], [-1.254, -3.775, -5.377], [-1.263, -1.256, -5.286], [-3.766, -1.263, -5.275], [-3.781, -5.037, -4.479], [-6.293, -5.038, -4.474], [-1.263, 0.012, -4.439], [-6.289, -7.55, -4.437], [-3.778, -2.529, -4.431], [-1.257, -2.529, -4.438], [-5.036, -5.036, -3.561], [-5.036, -2.518, -3.561], [-2.518, -5.036, -3.561], [-2.518, -2.518, -3.561], [-2.518, 0.0, -3.561], [0.0, 0.0, -3.561], [-5.036, -3.777, -2.67], [-5.036, -1.259, -2.67], [-2.518, -3.777, -2.67], [-2.518, -1.259, -2.67], [-5.036, -6.294, -2.67], [-2.518, -6.294, -2.67], [-3.777, -6.294, -1.78], [-3.777, -3.777, -1.78], [-6.294, -6.294, -1.78], [-6.294, -3.777, -1.78], [-1.259, -1.259, -1.78], [-3.777, -1.259, -1.78], [-3.777, -5.036, -0.89], [-3.777, -2.518, -0.89], [-6.294, -5.036, -0.89], [-1.259, -2.518, -0.89], [-1.259, 0.0, -0.89], [-3.777, 0.0, -0.89], [-2.518, -7.553, 0.0], [-2.518, -5.036, 0.0], [-5.036, -7.553, 0.0], [-5.036, -5.036, 0.0], [-5.036, -2.518, 0.0], [-2.518, -2.518, 0.0], [-2.518, -6.294, 0.89], [-2.518, -3.777, 0.89], [-5.036, -6.294, 0.89], [-5.036, -3.777, 0.89], [-5.036, -1.259, 0.89], [-2.518, -1.259, 0.89], [-3.777, -1.259, 1.78], [-6.294, -6.294, 1.78], [-1.259, -1.259, 1.78], [-3.777, -6.294, 1.78], [-3.777, -3.777, 1.78], [-1.259, -3.777, 1.78], [-6.294, -7.553, 2.67], [-6.294, -5.036, 2.67], [-3.777, -7.553, 2.67], [-3.777, -5.036, 2.67], [-3.777, -2.518, 2.67], [-1.259, -2.518, 2.67], [-2.518, -2.518, 3.561], [-5.036, -7.553, 3.561], [-5.036, -2.518, 3.561], [-2.518, -7.553, 3.561], [-2.518, -5.036, 3.561], [-5.036, -5.036, 3.561], [-5.04, -6.278, 4.44], [-5.04, -1.269, 4.434], [-2.515, -6.283, 4.44], [-2.518, -1.276, 4.443], [-5.047, -3.772, 4.466], [-2.529, -3.781, 4.472], [-3.783, -1.267, 5.32], [-6.294, -6.283, 5.329], [-3.782, -6.281, 5.32], [-1.257, -1.278, 5.321], [-6.298, -3.778, 5.369], [-3.793, -3.772, 5.37], [-6.296, -7.552, 6.158], [-1.261, -0.003, 6.15], [-6.299, -5.041, 6.268], [-3.79, -2.505, 6.271], [-3.786, -5.042, 6.269], [-1.263, -2.513, 6.272], [-0.004, -0.008, 6.99], [-5.037, -7.548, 6.994], [-2.523, -5.054, 7.152], [-2.529, -2.484, 7.153], [-5.045, -5.062, 7.19], [-5.039, -2.499, 7.196], [-2.525, -6.389, 7.979], [-2.523, -1.162, 7.984], [-5.032, -1.167, 7.996], [-5.04, -6.389, 8.0], [-2.527, -3.77, 8.088], [-5.038, -3.778, 8.129], [-6.318, -6.721, 8.792], [-1.277, -0.829, 8.785], [-3.757, -6.74, 8.824], [-3.752, -0.811, 8.821], [-1.326, -3.797, 8.952], [-3.716, -3.784, 8.975], [-2.566, -5.3, 10.35], [-2.563, -2.259, 10.347], [-5.078, -3.781, 10.503], [-5.111, -6.799, 10.564], [-5.11, -0.766, 10.565], [-4.268, -5.301, 11.707], [-4.267, -2.262, 11.705], [-1.786, -3.781, 11.742], [-6.816, -6.802, 11.749], [-1.78, -0.761, 11.749], [-3.457, -3.781, 12.854], [-5.983, -5.284, 12.861], [-0.947, -2.278, 12.86], [-3.456, -6.792, 12.895], [-3.456, -0.771, 12.895], [-5.153, -0.766, 15.184], [-5.153, -6.795, 15.184], [-2.629, -5.284, 15.176], [-5.148, -3.781, 15.178], [-2.629, -2.278, 15.176], [-3.462, -0.766, 17.478], [-3.462, -6.808, 17.479], [-5.98, -5.298, 17.483], [-3.462, -3.788, 17.482], [-0.945, -2.278, 17.481], [-4.293, -2.277, 18.652], [-1.776, -0.766, 18.652], [-6.811, -6.809, 18.654], [-4.293, -5.299, 18.655], [-1.776, -3.788, 18.655], [-5.123, -0.766, 19.83], [-5.123, -6.809, 19.833], [-2.606, -5.298, 19.834], [-5.123, -3.786, 19.831], [-2.606, -2.276, 19.831], [-3.439, -0.769, 22.136], [-3.432, -6.81, 22.129], [-5.95, -5.285, 22.129], [-3.439, -3.774, 22.137], [-0.919, -2.272, 22.134]]}, "structure_relaxed_in_r2scan": {"lattice_angstrom": [[-5.035, 0.0, 0.0], [-2.518, -7.553, 0.0], [-1.052, 2.762, 36.433]], "species": ["Ti", "Ti", "Ti", "Ti", "Ti", "C", "C", "C", "C", "C", "Ti", "Ti", "Ti", "Ti", "Ti", "C", "C", "C", "C", "C", "C", "C", "C", "C", "C", "C", "C", "C", "C", "C", "C", "C", "C", "C", "C", "C", "C", "C", "C", "C", "C", "C", "C", "C", "C", "C", "C", "C", "C", "C", "C", "C", "C", "C", "C", "C", "C", "C", "C", "C", "C", "C", "C", "C", "C", "C", "C", "C", "C", "C", "C", "C", "C", "C", "C", "C", "C", "C", "C", "C", "C", "C", "C", "C", "C", "C", "C", "C", "C", "C", "C", "C", "C", "C", "C", "C", "C", "C", "C", "C", "C", "C", "C", "C", "C", "C", "C", "C", "C", "C", "C", "C", "C", "C", "C", "C", "C", "C", "C", "C", "C", "C", "C", "C", "C", "C", "C", "C", "C", "C", "C", "C", "C", "C", "C", "Ti", "Ti", "Ti", "Ti", "Ti", "C", "C", "C", "C", "C", "Ti", "Ti", "Ti", "Ti", "Ti", "Al", "Al", "Al", "Al", "Al", "Ti", "Ti", "Ti", "Ti", "Ti", "C", "C", "C", "C", "C", "Ti", "Ti", "Ti", "Ti", "Ti", "Al", "Al", "Al", "Al", "Al"], "cartesian_positions_angstrom": [[-1.563, -2.045, -12.012], [-4.085, -0.48, -12.008], [-4.075, -6.534, -11.975], [-4.076, -3.541, -11.973], [-6.596, -5.039, -11.973], [-0.723, -0.507, -10.869], [-3.241, -2.015, -10.87], [-3.231, -5.038, -10.856], [-5.785, -6.56, -10.795], [-5.784, -3.517, -10.795], [-4.938, -2.016, -9.681], [-2.421, -0.507, -9.682], [-4.978, -5.039, -9.606], [-2.453, -6.559, -9.47], [-2.452, -3.519, -9.474], [-6.357, -5.037, -8.096], [-3.712, -5.038, -8.066], [-1.286, -2.086, -7.944], [-3.801, -0.434, -7.943], [-1.241, -0.4, -7.911], [-3.758, -2.119, -7.91], [-5.036, -5.048, -7.249], [-2.513, -5.036, -7.18], [-5.036, -2.43, -7.112], [-2.517, -0.086, -7.111], [-5.036, -0.088, -7.09], [-2.518, -2.429, -7.086], [-5.038, -3.763, -6.316], [-5.038, -6.319, -6.299], [-2.514, -6.318, -6.258], [-2.511, -3.754, -6.263], [-2.517, -1.254, -6.119], [-5.031, -1.261, -6.125], [-3.779, -3.765, -5.384], [-6.291, -6.299, -5.37], [-3.778, -6.3, -5.37], [-1.252, -3.769, -5.379], [-1.253, -1.263, -5.283], [-3.778, -1.261, -5.278], [-3.78, -5.028, -4.476], [-6.29, -5.031, -4.474], [-1.262, 0.001, -4.441], [-6.291, -7.547, -4.438], [-3.777, -2.526, -4.438], [-1.258, -2.527, -4.438], [-5.036, -5.036, -3.561], [-5.036, -2.518, -3.561], [-2.518, -5.036, -3.561], [-2.518, -2.518, -3.561], [-2.518, 0.0, -3.561], [0.0, 0.0, -3.561], [-5.036, -3.777, -2.67], [-5.036, -1.259, -2.67], [-2.518, -3.777, -2.67], [-2.518, -1.259, -2.67], [-5.036, -6.294, -2.67], [-2.518, -6.294, -2.67], [-3.777, -6.294, -1.78], [-3.777, -3.777, -1.78], [-6.294, -6.294, -1.78], [-6.294, -3.777, -1.78], [-1.259, -1.259, -1.78], [-3.777, -1.259, -1.78], [-3.777, -5.036, -0.89], [-3.777, -2.518, -0.89], [-6.294, -5.036, -0.89], [-1.259, -2.518, -0.89], [-1.259, 0.0, -0.89], [-3.777, 0.0, -0.89], [-2.518, -7.553, 0.0], [-2.518, -5.036, 0.0], [-5.036, -7.553, 0.0], [-5.036, -5.036, 0.0], [-5.036, -2.518, 0.0], [-2.518, -2.518, 0.0], [-2.518, -6.294, 0.89], [-2.518, -3.777, 0.89], [-5.036, -6.294, 0.89], [-5.036, -3.777, 0.89], [-5.036, -1.259, 0.89], [-2.518, -1.259, 0.89], [-3.777, -1.259, 1.78], [-6.294, -6.294, 1.78], [-1.259, -1.259, 1.78], [-3.777, -6.294, 1.78], [-3.777, -3.777, 1.78], [-1.259, -3.777, 1.78], [-6.294, -7.553, 2.67], [-6.294, -5.036, 2.67], [-3.777, -7.553, 2.67], [-3.777, -5.036, 2.67], [-3.777, -2.518, 2.67], [-1.259, -2.518, 2.67], [-2.518, -2.518, 3.561], [-5.036, -7.553, 3.561], [-5.036, -2.518, 3.561], [-2.518, -7.553, 3.561], [-2.518, -5.036, 3.561], [-5.036, -5.036, 3.561], [-5.03, -6.284, 4.44], [-5.033, -1.27, 4.441], [-2.523, -6.28, 4.441], [-2.521, -1.272, 4.444], [-5.044, -3.778, 4.473], [-2.518, -3.776, 4.472], [-3.779, -1.269, 5.328], [-6.292, -6.28, 5.314], [-3.778, -6.287, 5.328], [-1.257, -1.275, 5.32], [-6.296, -3.77, 5.386], [-3.783, -3.782, 5.368], [-6.293, -7.545, 6.161], [-1.259, -0.006, 6.161], [-6.293, -5.048, 6.27], [-3.778, -2.518, 6.265], [-3.782, -5.043, 6.267], [-1.254, -2.503, 6.28], [-0.0, -0.008, 7.008], [-5.034, -7.548, 7.01], [-2.523, -5.064, 7.153], [-2.522, -2.494, 7.157], [-5.032, -5.055, 7.197], [-5.026, -2.502, 7.202], [-2.518, -6.386, 7.976], [-2.52, -1.17, 7.976], [-5.037, -1.175, 8.003], [-5.031, -6.379, 8.001], [-2.526, -3.78, 8.072], [-5.039, -3.78, 8.143], [-6.312, -6.692, 8.797], [-1.281, -0.859, 8.799], [-3.75, -6.732, 8.831], [-3.753, -0.82, 8.831], [-1.326, -3.778, 8.959], [-3.716, -3.778, 8.988], [-2.585, -5.298, 10.363], [-2.585, -2.258, 10.361], [-5.095, -3.778, 10.497], [-5.133, -6.802, 10.569], [-5.134, -0.757, 10.571], [-4.288, -5.3, 11.685], [-4.287, -2.257, 11.686], [-1.806, -3.78, 11.746], [-6.831, -6.802, 11.758], [-1.796, -0.757, 11.759], [-3.476, -3.779, 12.864], [-5.996, -5.277, 12.863], [-0.962, -2.283, 12.865], [-3.473, -6.772, 12.901], [-3.469, -0.783, 12.898], [-5.192, -0.768, 15.182], [-5.194, -6.79, 15.184], [-2.663, -5.279, 15.179], [-5.18, -3.783, 15.177], [-2.666, -2.279, 15.179], [-3.472, -0.761, 17.488], [-3.472, -6.8, 17.489], [-5.988, -5.291, 17.494], [-3.472, -3.782, 17.491], [-0.954, -2.274, 17.489], [-4.302, -2.272, 18.66], [-1.785, -0.762, 18.658], [-6.821, -6.804, 18.661], [-4.303, -5.294, 18.664], [-1.786, -3.784, 18.663], [-5.136, -0.764, 19.829], [-5.134, -6.808, 19.834], [-2.616, -5.295, 19.834], [-5.135, -3.782, 19.833], [-2.616, -2.274, 19.832], [-3.426, -0.777, 22.144], [-3.412, -6.818, 22.139], [-5.932, -5.287, 22.14], [-3.423, -3.776, 22.144], [-0.909, -2.272, 22.146]]}}], "notes_on_the_results": {"notes": ["the search could add or remove atoms at the chemical potentials given, as if from a reservoir, and the interface energy includes what that gained; had the two crystals been their only source, with pure elements left over, the same cells would give 3.07 J/m², or less if those elements reacted in turn"]}, "run_times": ["structure search with the learned potential PET-MAD, 2 runs (175 to 221 atoms): 1,603 to 1,890 s each on 16 vCPUs (AMD EPYC).", "r²SCAN relaxation in our DFT code (175 atoms): 402 s on 16 vCPUs (Intel Xeon).", "r²SCAN single point in our DFT code (175 atoms): 516 s on 16 vCPUs (Intel Xeon)."]}